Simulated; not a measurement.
{"material": "amorphous Sn₀.₉Ta₀.₁O₂.₀₅ on GaN", "family": "amorphous insulators on GaN and silicon carbide", "design": {"channel": "GaN", "host": "Sn", "guest": "Ta", "share": 0.1, "nitrogen": 0}, "what": "one periodic stack of amorphous Sn₀.₉Ta₀.₁O₂.₀₅ and GaN(0001), with two interfaces", "formula": "Ga120Sn34Ta4H18N120O87", "method": "Quenched from the melt with the learned potential PET-MAD, and partly relaxed in r²SCAN with the channel's inner planes held. The barriers use this stack's line-up, HSE06 edges for the channel, and dielectric-dependent PBE0 edges for the vibrating glass. The channel is two mirrored halves, whose backs are capped with hydrogen and face each other across a gap.", "check_against_measurements": {"summary": "Barriers for holes were compared with 18 photoemission values from three groups, mostly of simple oxides on GaN. A change of insulator within one group's values was 0.63 eV off, against 1.03 eV for predicting no change, but among the metal oxides alone it was hardly better than predicting no change. Barriers for electrons failed the same check (1.6 eV off, no better than no change), and oxynitrides, the interface's own dipole and the other properties are unchecked.", "properties": {"barrier for holes": {"bar": "missed, with an error in a change of 0.63 eV, where 0.5 was allowed and predicting no change gives 1.03", "least_change_taken_as_resolved": "0.65 eV"}}, "failed": {"barrier for electrons": "an error in a change of 1.63 eV, against a bar of 0.50 and 1.60 for predicting no change"}}, "known_limit": "Against 12 measured cases on GaN and SiC, ten of this method's conduction edges were within about 0.8 eV, as often high as low. MgO's was about 3 eV too low, and that of an oxide of Al and Ti 1.5 eV too high. So a change in the barrier for electrons between insulators was no better than predicting none.", "caveats": ["By our own rule, a cell is partly crystallised if its cations' strongest Bragg peak is over half a perfect crystal's. Glassy ones have 0.15 to 0.4 of it, and some lie between.", "The hybrid's gaps of these glasses can miss those of real films by about 2 eV either way. Silica's is 9.9 eV against a measured 8.9 (Afanas'ev and Stesmans, 2000), and MgO's barriers on GaN are 2.3 eV for holes and 0.1 for electrons, against a measured 1.2 and 2.8 (Supardan and colleagues, 2019)."], "quench_ps": 13.8, "partly_crystallised": false, "strongest_bragg_peak_of_the_cations": 0.245, "barriers_ev": {"electrons": -1.04, "holes": 1.297}, "r2scan_gap_at_one_k_point_ev": 1.501, "largest_force_left_ev_angstrom": 0.093, "structure_from_learned_potential": {"lattice_angstrom": [[9.567, 5.524, 0.0], [-9.567, 5.524, 0.0], [0.0, 0.0, 46.914]], "sites_fractional": [["Ga", 0.9996, 0.4976, 0.5981], ["Ga", 0.1651, 0.8285, 0.5977], ["Ga", 0.9968, 0.9958, 0.5997], ["Ga", 0.1625, 0.3298, 0.5983], ["Ga", 0.3324, 0.6664, 0.5985], ["Ga", 0.3304, 0.1611, 0.5961], ["Ga", 0.4945, 0.4938, 0.5988], ["Ga", 0.6661, 0.8277, 0.5979], ["Ga", 0.5013, 0.001, 0.599], ["Ga", 0.6664, 0.3335, 0.5979], ["Ga", 0.8333, 0.6654, 0.5967], ["Ga", 0.8296, 0.1655, 0.6013], ["N", 0.1641, 0.6632, 0.584], ["N", 0.3327, 0.9949, 0.5842], ["N", 0.1619, 0.1629, 0.5844], ["N", 0.3288, 0.4972, 0.5846], ["N", 0.5023, 0.8344, 0.5851], ["N", 0.4981, 0.3286, 0.5841], ["N", 0.6623, 0.6587, 0.5839], ["N", 0.8327, 0.0008, 0.5858], ["N", 0.6678, 0.1671, 0.5846], ["N", 0.8339, 0.4983, 0.5841], ["N", 0.0007, 0.8334, 0.584], ["N", 0.9964, 0.3293, 0.5852], ["Ga", 0.1663, 0.6661, 0.5428], ["Ga", 0.3337, 0.9991, 0.5428], ["Ga", 0.1653, 0.166, 0.5429], ["Ga", 0.3327, 0.4996, 0.5432], ["Ga", 0.5005, 0.8338, 0.5433], ["Ga", 0.5003, 0.3332, 0.5428], ["Ga", 0.6658, 0.6653, 0.5427], ["Ga", 0.8338, 0.001, 0.5438], ["Ga", 0.6674, 0.1668, 0.5433], ["Ga", 0.8336, 0.4997, 0.5427], ["Ga", 0.0005, 0.834, 0.5428], ["Ga", 0.9991, 0.3323, 0.5434], ["N", 0.0, 0.5, 0.5291], ["N", 0.1667, 0.8333, 0.5291], ["N", 0.0, 0.0, 0.5291], ["N", 0.1667, 0.3333, 0.5291], ["N", 0.3333, 0.6667, 0.5291], ["N", 0.3333, 0.1667, 0.5291], ["N", 0.5, 0.5, 0.5291], ["N", 0.6667, 0.8333, 0.5291], ["N", 0.5, 0.0, 0.5291], ["N", 0.6667, 0.3333, 0.5291], ["N", 0.8333, 0.6667, 0.5291], ["N", 0.8333, 0.1667, 0.5291], ["Ga", 0.0, 0.5, 0.4873], ["Ga", 0.1667, 0.8333, 0.4873], ["Ga", 0.0, 0.0, 0.4873], ["Ga", 0.1667, 0.3333, 0.4873], ["Ga", 0.3333, 0.6667, 0.4873], ["Ga", 0.3333, 0.1667, 0.4873], ["Ga", 0.5, 0.5, 0.4873], ["Ga", 0.6667, 0.8333, 0.4873], ["Ga", 0.5, 0.0, 0.4873], ["Ga", 0.6667, 0.3333, 0.4873], ["Ga", 0.8333, 0.6667, 0.4873], ["Ga", 0.8333, 0.1667, 0.4873], ["N", 0.1667, 0.6667, 0.4737], ["N", 0.3333, 1.0, 0.4737], ["N", 0.1667, 0.1667, 0.4737], ["N", 0.3333, 0.5, 0.4737], ["N", 0.5, 0.8333, 0.4737], ["N", 0.5, 0.3333, 0.4737], ["N", 0.6667, 0.6667, 0.4737], ["N", 0.8333, 1.0, 0.4737], ["N", 0.6667, 0.1667, 0.4737], ["N", 0.8333, 0.5, 0.4737], ["N", 0.0, 0.8333, 0.4737], ["N", 1.0, 0.3333, 0.4737], ["Ga", 0.1667, 0.6667, 0.432], ["Ga", 0.3333, 1.0, 0.432], ["Ga", 0.1667, 0.1667, 0.432], ["Ga", 0.3333, 0.5, 0.432], ["Ga", 0.5, 0.8333, 0.432], ["Ga", 0.5, 0.3333, 0.432], ["Ga", 0.6667, 0.6667, 0.432], ["Ga", 0.8333, 1.0, 0.432], ["Ga", 0.6667, 0.1667, 0.432], ["Ga", 0.8333, 0.5, 0.432], ["Ga", 0.0, 0.8333, 0.432], ["Ga", 1.0, 0.3333, 0.432], ["N", 0.0, 0.5, 0.4183], ["N", 0.1667, 0.8333, 0.4183], ["N", 0.0, 0.0, 0.4183], ["N", 0.1667, 0.3333, 0.4183], ["N", 0.3333, 0.6667, 0.4183], ["N", 0.3333, 0.1667, 0.4183], ["N", 0.5, 0.5, 0.4183], ["N", 0.6667, 0.8333, 0.4183], ["N", 0.5, 0.0, 0.4183], ["N", 0.6667, 0.3333, 0.4183], ["N", 0.8333, 0.6667, 0.4183], ["N", 0.8333, 0.1667, 0.4183], ["Ga", 0.0, 0.5, 0.3766], ["Ga", 0.1667, 0.8333, 0.3766], ["Ga", 0.0, 0.0, 0.3766], ["Ga", 0.1667, 0.3333, 0.3766], ["Ga", 0.3333, 0.6667, 0.3766], ["Ga", 0.3333, 0.1667, 0.3766], ["Ga", 0.5, 0.5, 0.3766], ["Ga", 0.6667, 0.8333, 0.3766], ["Ga", 0.5, 0.0, 0.3766], ["Ga", 0.6667, 0.3333, 0.3766], ["Ga", 0.8333, 0.6667, 0.3766], ["Ga", 0.8333, 0.1667, 0.3766], ["N", 0.1667, 0.6667, 0.363], ["N", 0.3333, 1.0, 0.363], ["N", 0.1667, 0.1667, 0.363], ["N", 0.3333, 0.5, 0.363], ["N", 0.5, 0.8333, 0.363], ["N", 0.5, 0.3333, 0.363], ["N", 0.6667, 0.6667, 0.363], ["N", 0.8333, 1.0, 0.363], ["N", 0.6667, 0.1667, 0.363], ["N", 0.8333, 0.5, 0.363], ["N", 0.0, 0.8333, 0.363], ["N", 1.0, 0.3333, 0.363], ["H", 0.3333, 1.0, 0.3412], ["H", 0.1667, 0.1667, 0.3412], ["H", 0.3333, 0.5, 0.3412], ["H", 0.5, 0.8333, 0.3412], ["H", 0.6667, 0.6667, 0.3412], ["H", 0.6667, 0.1667, 0.3412], ["H", 0.8333, 0.5, 0.3412], ["H", 0.0, 0.8333, 0.3412], ["H", 1.0, 0.3333, 0.3412], ["Ga", 0.0016, 0.501, 0.0005], ["Ga", 0.1689, 0.8342, 0.0006], ["Ga", 0.9988, 0.9994, 0.0004], ["Ga", 0.1669, 0.3341, 0.0004], ["Ga", 0.3373, 0.668, 0.9991], ["Ga", 0.3342, 0.1671, 0.0005], ["Ga", 0.4997, 0.5001, 0.0011], ["Ga", 0.6692, 0.8352, 0.999], ["Ga", 0.4985, 0.9994, 0.9985], ["Ga", 0.6702, 0.3349, 0.9989], ["Ga", 0.8327, 0.6642, 0.9995], ["Ga", 0.8325, 0.1655, 0.9992], ["N", 0.1696, 0.6677, 0.0134], ["N", 0.3328, 0.0005, 0.0141], ["N", 0.1662, 0.1669, 0.0136], ["N", 0.3315, 0.5001, 0.0143], ["N", 0.5012, 0.8337, 0.0132], ["N", 0.5014, 0.3333, 0.0135], ["N", 0.6684, 0.6671, 0.0135], ["N", 0.8351, 0.0017, 0.0141], ["N", 0.6663, 0.1654, 0.0129], ["N", 0.8362, 0.5013, 0.0141], ["N", 0.0002, 0.8329, 0.0133], ["N", 0.9993, 0.333, 0.0135], ["Ga", 0.1674, 0.6667, 0.055], ["Ga", 0.3338, 0.0001, 0.0552], ["Ga", 0.1667, 0.1667, 0.0552], ["Ga", 0.3329, 0.5003, 0.0554], ["Ga", 0.5003, 0.8335, 0.0546], ["Ga", 0.5006, 0.3333, 0.055], ["Ga", 0.6674, 0.6673, 0.0549], ["Ga", 0.8333, 0.0003, 0.0551], ["Ga", 0.6665, 0.1663, 0.0545], ["Ga", 0.8335, 0.5001, 0.0552], ["Ga", 0.9999, 0.8331, 0.055], ["Ga", 0.9996, 0.3329, 0.055], ["N", 0.0, 0.5, 0.069], ["N", 0.1667, 0.8333, 0.069], ["N", 0.0, 0.0, 0.069], ["N", 0.1667, 0.3333, 0.069], ["N", 0.3333, 0.6667, 0.069], ["N", 0.3333, 0.1667, 0.069], ["N", 0.5, 0.5, 0.069], ["N", 0.6667, 0.8333, 0.069], ["N", 0.5, 0.0, 0.069], ["N", 0.6667, 0.3333, 0.069], ["N", 0.8333, 0.6667, 0.069], ["N", 0.8333, 0.1667, 0.069], ["Ga", 0.0, 0.5, 0.1107], ["Ga", 0.1667, 0.8333, 0.1107], ["Ga", 0.0, 0.0, 0.1107], ["Ga", 0.1667, 0.3333, 0.1107], ["Ga", 0.3333, 0.6667, 0.1107], ["Ga", 0.3333, 0.1667, 0.1107], ["Ga", 0.5, 0.5, 0.1107], ["Ga", 0.6667, 0.8333, 0.1107], ["Ga", 0.5, 0.0, 0.1107], ["Ga", 0.6667, 0.3333, 0.1107], ["Ga", 0.8333, 0.6667, 0.1107], ["Ga", 0.8333, 0.1667, 0.1107], ["N", 0.1667, 0.6667, 0.1244], ["N", 0.3333, 1.0, 0.1244], ["N", 0.1667, 0.1667, 0.1244], ["N", 0.3333, 0.5, 0.1244], ["N", 0.5, 0.8333, 0.1244], ["N", 0.5, 0.3333, 0.1244], ["N", 0.6667, 0.6667, 0.1244], ["N", 0.8333, 1.0, 0.1244], ["N", 0.6667, 0.1667, 0.1244], ["N", 0.8333, 0.5, 0.1244], ["N", 0.0, 0.8333, 0.1244], ["N", 1.0, 0.3333, 0.1244], ["Ga", 0.1667, 0.6667, 0.1661], ["Ga", 0.3333, 1.0, 0.1661], ["Ga", 0.1667, 0.1667, 0.1661], ["Ga", 0.3333, 0.5, 0.1661], ["Ga", 0.5, 0.8333, 0.1661], ["Ga", 0.5, 0.3333, 0.1661], ["Ga", 0.6667, 0.6667, 0.1661], ["Ga", 0.8333, 1.0, 0.1661], ["Ga", 0.6667, 0.1667, 0.1661], ["Ga", 0.8333, 0.5, 0.1661], ["Ga", 0.0, 0.8333, 0.1661], ["Ga", 1.0, 0.3333, 0.1661], ["N", 0.0, 0.5, 0.1797], ["N", 0.1667, 0.8333, 0.1797], ["N", 0.0, 0.0, 0.1797], ["N", 0.1667, 0.3333, 0.1797], ["N", 0.3333, 0.6667, 0.1797], ["N", 0.3333, 0.1667, 0.1797], ["N", 0.5, 0.5, 0.1797], ["N", 0.6667, 0.8333, 0.1797], ["N", 0.5, 0.0, 0.1797], ["N", 0.6667, 0.3333, 0.1797], ["N", 0.8333, 0.6667, 0.1797], ["N", 0.8333, 0.1667, 0.1797], ["Ga", 0.0, 0.5, 0.2214], ["Ga", 0.1667, 0.8333, 0.2214], ["Ga", 0.0, 0.0, 0.2214], ["Ga", 0.1667, 0.3333, 0.2214], ["Ga", 0.3333, 0.6667, 0.2214], ["Ga", 0.3333, 0.1667, 0.2214], ["Ga", 0.5, 0.5, 0.2214], ["Ga", 0.6667, 0.8333, 0.2214], ["Ga", 0.5, 0.0, 0.2214], ["Ga", 0.6667, 0.3333, 0.2214], ["Ga", 0.8333, 0.6667, 0.2214], ["Ga", 0.8333, 0.1667, 0.2214], ["N", 0.1667, 0.6667, 0.2351], ["N", 0.3333, 1.0, 0.2351], ["N", 0.1667, 0.1667, 0.2351], ["N", 0.3333, 0.5, 0.2351], ["N", 0.5, 0.8333, 0.2351], ["N", 0.5, 0.3333, 0.2351], ["N", 0.6667, 0.6667, 0.2351], ["N", 0.8333, 1.0, 0.2351], ["N", 0.6667, 0.1667, 0.2351], ["N", 0.8333, 0.5, 0.2351], ["N", 0.0, 0.8333, 0.2351], ["N", 1.0, 0.3333, 0.2351], ["H", 0.3333, 1.0, 0.2568], ["H", 0.1667, 0.1667, 0.2568], ["H", 0.3333, 0.5, 0.2568], ["H", 0.5, 0.8333, 0.2568], ["H", 0.6667, 0.6667, 0.2568], ["H", 0.6667, 0.1667, 0.2568], ["H", 0.8333, 0.5, 0.2568], ["H", 0.0, 0.8333, 0.2568], ["H", 1.0, 0.3333, 0.2568], ["Sn", 0.0531, 0.207, 0.7381], ["O", 0.1962, 0.4177, 0.7365], ["O", 0.3933, 0.6373, 0.7566], ["O", 0.2607, 0.887, 0.7935], ["Sn", 0.1704, 0.9797, 0.661], ["O", 0.5789, 0.9198, 0.7437], ["O", 0.488, 0.1704, 0.908], ["O", 0.8561, 0.1664, 0.9599], ["O", 0.0024, 0.6638, 0.9172], ["O", 0.9988, 0.9929, 0.9599], ["O", 0.186, 0.5062, 0.9173], ["Sn", 0.3948, 0.2393, 0.7171], ["O", 0.9064, 0.9966, 0.738], ["O", 0.003, 0.1607, 0.9166], ["Sn", 0.5122, 0.3252, 0.8837], ["O", 0.1782, 0.9239, 0.8558], ["Sn", 0.8449, 0.519, 0.6611], ["O", 0.3018, 0.1462, 0.635], ["Sn", 0.4058, 0.9098, 0.7211], ["O", 0.8764, 0.3691, 0.9111], ["O", 0.1768, 0.8278, 0.6374], ["O", 0.5575, 0.6689, 0.7126], ["O", 0.9648, 0.729, 0.8026], ["Sn", 0.351, 0.5634, 0.7109], ["O", 0.51, 0.2247, 0.683], ["Sn", 0.178, 0.6718, 0.9351], ["O", 0.9677, 0.1866, 0.6968], ["O", 0.6883, 0.6963, 0.7643], ["O", 0.9347, 0.913, 0.8431], ["O", 0.3146, 0.1515, 0.9613], ["Sn", 0.6959, 0.6642, 0.8884], ["O", 0.5262, 0.0541, 0.637], ["Sn", 0.9219, 0.0537, 0.8192], ["O", 0.2528, 0.8939, 0.691], ["O", 0.1658, 0.8262, 0.9602], ["Sn", 0.5766, 0.7882, 0.7747], ["O", 0.1639, 0.3279, 0.9602], ["O", 0.0257, 0.6287, 0.6854], ["O", 0.0542, 0.2895, 0.7803], ["Sn", 0.2488, 0.4728, 0.7782], ["O", 0.8608, 0.6723, 0.6355], ["O", 0.6879, 0.3528, 0.6375], ["O", 0.5662, 0.3892, 0.7359], ["Sn", 0.2726, 0.265, 0.8308], ["O", 0.3272, 0.2195, 0.8659], ["O", 0.8577, 0.2074, 0.7431], ["Sn", 0.3068, 0.8572, 0.8651], ["O", 0.512, 0.0202, 0.8535], ["O", 0.9671, 0.5175, 0.7637], ["O", 0.4685, 0.4646, 0.6367], ["Sn", 0.9946, 0.325, 0.6653], ["O", 0.4183, 0.7607, 0.8674], ["Sn", 0.8167, 0.4832, 0.9338], ["O", 0.3249, 0.6528, 0.9593], ["O", 0.6911, 0.2034, 0.7931], ["Sn", 0.177, 0.1737, 0.9351], ["O", 0.0053, 0.4969, 0.6384], ["Sn", 0.1158, 0.7022, 0.7795], ["Ta", 0.8213, 0.8093, 0.6629], ["Sn", 0.6681, 0.5856, 0.7247], ["O", 0.6559, 0.3355, 0.8564], ["O", 0.6917, 0.0037, 0.9057], ["O", 0.766, 0.8987, 0.6882], ["O", 0.8523, 0.661, 0.9601], ["Sn", 0.8969, 0.849, 0.7672], ["O", 0.3683, 0.7442, 0.6958], ["Sn", 0.0605, 0.7722, 0.7156], ["O", 0.3414, 0.6887, 0.6364], ["O", 0.2311, 0.1485, 0.6864], ["O", 0.3868, 0.0694, 0.7393], ["O", 0.856, 0.6643, 0.8665], ["Sn", 0.6223, 0.929, 0.8684], ["O", 0.8206, 0.3426, 0.6816], ["Sn", 0.0954, 0.489, 0.8409], ["O", 0.6868, 0.3479, 0.9611], ["Ta", 0.9959, 0.7861, 0.8425], ["O", 0.6673, 0.4886, 0.9089], ["O", 0.2522, 0.4772, 0.8566], ["O", 0.9909, 0.9627, 0.6393], ["O", 0.0881, 0.8878, 0.7513], ["O", 0.0468, 0.0175, 0.7908], ["O", 0.0005, 0.8652, 0.686], ["Sn", 0.7609, 0.0316, 0.7168], ["O", 0.1788, 0.4922, 0.681], ["Sn", 0.6869, 0.2065, 0.835], ["O", 0.4718, 0.9844, 0.9606], ["O", 0.3799, 0.4034, 0.696], ["Sn", 0.4505, 0.6157, 0.8437], ["O", 0.8242, 0.1848, 0.641], ["O", 0.5198, 0.6453, 0.9106], ["O", 0.7488, 0.6156, 0.6827], ["Sn", 0.3151, 0.3151, 0.6575], ["O", 0.6568, 0.7733, 0.8584], ["O", 0.208, 0.7448, 0.7389], ["Ta", 0.6336, 0.1845, 0.6647], ["O", 0.7789, 0.9268, 0.7906], ["O", 0.7023, 0.806, 0.6348], ["Sn", 0.2112, 0.6851, 0.6644], ["Sn", 0.9972, 0.828, 0.9361], ["O", 0.4891, 0.7497, 0.812], ["O", 0.3632, 0.4512, 0.809], ["Sn", 0.3633, 0.0273, 0.9343], ["Sn", 0.001, 0.3316, 0.9345], ["O", 0.0779, 0.2258, 0.835], ["O", 0.3487, 0.1868, 0.8034], ["O", 0.3303, 0.3489, 0.9163], ["O", 0.9083, 0.366, 0.8248], ["O", 0.3014, 0.8455, 0.9093], ["O", 0.8424, 0.8339, 0.9128], ["O", 0.2312, 0.1914, 0.7462], ["O", 0.1408, 0.3029, 0.6386], ["O", 0.1784, 0.5775, 0.8017], ["O", 0.8715, 0.688, 0.7358], ["O", 0.1178, 0.6743, 0.8517], ["Sn", 0.8824, 0.3262, 0.7783], ["Sn", 0.2441, 0.0447, 0.7748], ["O", 0.6843, 0.8488, 0.9611], ["O", 0.7723, 0.0786, 0.8421], ["O", 0.0132, 0.5004, 0.9605], ["O", 0.6087, 0.0523, 0.6963], ["Ta", 0.3761, 0.5249, 0.9333], ["Sn", 0.812, 0.9894, 0.9345], ["O", 0.4746, 0.5107, 0.9634], ["O", 0.5338, 0.508, 0.8631], ["O", 0.1682, 1.0, 0.918]]}, "structure_after_r2scan": {"lattice_angstrom": [[9.567, 5.524, 0.0], [-9.567, 5.524, 0.0], [0.0, 0.0, 46.914]], "sites_fractional": [["Ga", 0.0006, 0.4996, 0.5978], ["Ga", 0.1661, 0.8303, 0.5977], ["Ga", 0.9974, 0.9971, 0.5992], ["Ga", 0.163, 0.3311, 0.5979], ["Ga", 0.3334, 0.6679, 0.5982], ["Ga", 0.3311, 0.1625, 0.5958], ["Ga", 0.4954, 0.4953, 0.5985], ["Ga", 0.6671, 0.8293, 0.5978], ["Ga", 0.5025, 0.0031, 0.5988], ["Ga", 0.6673, 0.3353, 0.5976], ["Ga", 0.8342, 0.6672, 0.5966], ["Ga", 0.8304, 0.1671, 0.6008], ["N", 0.1652, 0.6651, 0.5841], ["N", 0.3336, 0.9965, 0.5843], ["N", 0.1627, 0.1644, 0.5843], ["N", 0.3297, 0.4986, 0.5846], ["N", 0.5033, 0.8361, 0.5852], ["N", 0.4989, 0.33, 0.5841], ["N", 0.6635, 0.6604, 0.584], ["N", 0.8334, 0.0021, 0.5857], ["N", 0.6687, 0.1689, 0.5846], ["N", 0.8349, 0.5001, 0.5841], ["N", 0.0017, 0.8348, 0.584], ["N", 0.9971, 0.3312, 0.5852], ["Ga", 0.1665, 0.6665, 0.5427], ["Ga", 0.3337, 0.9992, 0.5427], ["Ga", 0.1654, 0.1662, 0.5428], ["Ga", 0.3328, 0.4998, 0.543], ["Ga", 0.5007, 0.8341, 0.5432], ["Ga", 0.5004, 0.3334, 0.5426], ["Ga", 0.6659, 0.6654, 0.5427], ["Ga", 0.8338, 0.0011, 0.5436], ["Ga", 0.6674, 0.167, 0.5431], ["Ga", 0.8337, 0.5, 0.5426], ["Ga", 0.0007, 0.8341, 0.5427], ["Ga", 0.9992, 0.3326, 0.5432], ["N", 0.0, 0.5, 0.5291], ["N", 0.1667, 0.8333, 0.5291], ["N", 0.0, 0.0, 0.5291], ["N", 0.1667, 0.3333, 0.5291], ["N", 0.3333, 0.6667, 0.5291], ["N", 0.3333, 0.1667, 0.5291], ["N", 0.5, 0.5, 0.5291], ["N", 0.6667, 0.8333, 0.5291], ["N", 0.5, 0.0, 0.5291], ["N", 0.6667, 0.3333, 0.5291], ["N", 0.8333, 0.6667, 0.5291], ["N", 0.8333, 0.1667, 0.5291], ["Ga", 0.0, 0.5, 0.4873], ["Ga", 0.1667, 0.8333, 0.4873], ["Ga", 0.0, 0.0, 0.4873], ["Ga", 0.1667, 0.3333, 0.4873], ["Ga", 0.3333, 0.6667, 0.4873], ["Ga", 0.3333, 0.1667, 0.4873], ["Ga", 0.5, 0.5, 0.4873], ["Ga", 0.6667, 0.8333, 0.4873], ["Ga", 0.5, 0.0, 0.4873], ["Ga", 0.6667, 0.3333, 0.4873], ["Ga", 0.8333, 0.6667, 0.4873], ["Ga", 0.8333, 0.1667, 0.4873], ["N", 0.1667, 0.6667, 0.4737], ["N", 0.3333, 1.0, 0.4737], ["N", 0.1667, 0.1667, 0.4737], ["N", 0.3333, 0.5, 0.4737], ["N", 0.5, 0.8333, 0.4737], ["N", 0.5, 0.3333, 0.4737], ["N", 0.6667, 0.6667, 0.4737], ["N", 0.8333, 1.0, 0.4737], ["N", 0.6667, 0.1667, 0.4737], ["N", 0.8333, 0.5, 0.4737], ["N", 0.0, 0.8333, 0.4737], ["N", 1.0, 0.3333, 0.4737], ["Ga", 0.1667, 0.6667, 0.432], ["Ga", 0.3333, 1.0, 0.432], ["Ga", 0.1667, 0.1667, 0.432], ["Ga", 0.3333, 0.5, 0.432], ["Ga", 0.5, 0.8333, 0.432], ["Ga", 0.5, 0.3333, 0.432], ["Ga", 0.6667, 0.6667, 0.432], ["Ga", 0.8333, 1.0, 0.432], ["Ga", 0.6667, 0.1667, 0.432], ["Ga", 0.8333, 0.5, 0.432], ["Ga", 0.0, 0.8333, 0.432], ["Ga", 1.0, 0.3333, 0.432], ["N", 0.0, 0.5, 0.4183], ["N", 0.1667, 0.8333, 0.4183], ["N", 0.0, 0.0, 0.4183], ["N", 0.1667, 0.3333, 0.4183], ["N", 0.3333, 0.6667, 0.4183], ["N", 0.3333, 0.1667, 0.4183], ["N", 0.5, 0.5, 0.4183], ["N", 0.6667, 0.8333, 0.4183], ["N", 0.5, 0.0, 0.4183], ["N", 0.6667, 0.3333, 0.4183], ["N", 0.8333, 0.6667, 0.4183], ["N", 0.8333, 0.1667, 0.4183], ["Ga", 0.0, 0.5, 0.3766], ["Ga", 0.1667, 0.8333, 0.3766], ["Ga", 0.0, 0.0, 0.3766], ["Ga", 0.1667, 0.3333, 0.3766], ["Ga", 0.3333, 0.6667, 0.3766], ["Ga", 0.3333, 0.1667, 0.3766], ["Ga", 0.5, 0.5, 0.3766], ["Ga", 0.6667, 0.8333, 0.3766], ["Ga", 0.5, 0.0, 0.3766], ["Ga", 0.6667, 0.3333, 0.3766], ["Ga", 0.8333, 0.6667, 0.3766], ["Ga", 0.8333, 0.1667, 0.3766], ["N", 0.1667, 0.6667, 0.363], ["N", 0.3333, 1.0, 0.363], ["N", 0.1667, 0.1667, 0.363], ["N", 0.3333, 0.5, 0.363], ["N", 0.5, 0.8333, 0.363], ["N", 0.5, 0.3333, 0.363], ["N", 0.6667, 0.6667, 0.363], ["N", 0.8333, 1.0, 0.363], ["N", 0.6667, 0.1667, 0.363], ["N", 0.8333, 0.5, 0.363], ["N", 0.0, 0.8333, 0.363], ["N", 1.0, 0.3333, 0.363], ["H", 0.3333, 1.0, 0.3412], ["H", 0.1667, 0.1667, 0.3412], ["H", 0.3333, 0.5, 0.3412], ["H", 0.5, 0.8333, 0.3412], ["H", 0.6667, 0.6667, 0.3412], ["H", 0.6667, 0.1667, 0.3412], ["H", 0.8333, 0.5, 0.3412], ["H", 0.0, 0.8333, 0.3412], ["H", 1.0, 0.3333, 0.3412], ["Ga", 0.0016, 0.5019, 0.0009], ["Ga", 0.1689, 0.8352, 0.0009], ["Ga", 0.999, 0.0006, 0.0007], ["Ga", 0.1671, 0.3351, 0.0007], ["Ga", 0.3371, 0.6686, 0.9995], ["Ga", 0.3343, 0.168, 0.0007], ["Ga", 0.4999, 0.5014, 0.0013], ["Ga", 0.6693, 0.8364, 0.9992], ["Ga", 0.4985, 0.0005, 0.9986], ["Ga", 0.6701, 0.3358, 0.999], ["Ga", 0.8328, 0.6652, 0.9997], ["Ga", 0.8328, 0.1666, 0.9996], ["N", 0.1697, 0.6687, 0.0134], ["N", 0.333, 0.0015, 0.0141], ["N", 0.1665, 0.1679, 0.0135], ["N", 0.3317, 0.501, 0.0143], ["N", 0.5013, 0.8347, 0.0131], ["N", 0.5015, 0.3343, 0.0134], ["N", 0.6685, 0.6683, 0.0134], ["N", 0.8354, 0.0027, 0.0141], ["N", 0.6665, 0.1664, 0.0129], ["N", 0.8362, 0.5021, 0.0141], ["N", 0.0004, 0.834, 0.0132], ["N", 0.9999, 0.3342, 0.0135], ["Ga", 0.1675, 0.6669, 0.0552], ["Ga", 0.3338, 0.0003, 0.0554], ["Ga", 0.1667, 0.1668, 0.0553], ["Ga", 0.3329, 0.5004, 0.0555], ["Ga", 0.5003, 0.8338, 0.0547], ["Ga", 0.5007, 0.3334, 0.0551], ["Ga", 0.6673, 0.6674, 0.055], ["Ga", 0.8333, 0.0004, 0.0553], ["Ga", 0.6664, 0.1664, 0.0546], ["Ga", 0.8334, 0.5002, 0.0553], ["Ga", 0.9998, 0.8332, 0.0552], ["Ga", 0.9997, 0.333, 0.0552], ["N", 0.0, 0.5, 0.069], ["N", 0.1667, 0.8333, 0.069], ["N", 0.0, 0.0, 0.069], ["N", 0.1667, 0.3333, 0.069], ["N", 0.3333, 0.6667, 0.069], ["N", 0.3333, 0.1667, 0.069], ["N", 0.5, 0.5, 0.069], ["N", 0.6667, 0.8333, 0.069], ["N", 0.5, 0.0, 0.069], ["N", 0.6667, 0.3333, 0.069], ["N", 0.8333, 0.6667, 0.069], ["N", 0.8333, 0.1667, 0.069], ["Ga", 0.0, 0.5, 0.1107], ["Ga", 0.1667, 0.8333, 0.1107], ["Ga", 0.0, 0.0, 0.1107], ["Ga", 0.1667, 0.3333, 0.1107], ["Ga", 0.3333, 0.6667, 0.1107], ["Ga", 0.3333, 0.1667, 0.1107], ["Ga", 0.5, 0.5, 0.1107], ["Ga", 0.6667, 0.8333, 0.1107], ["Ga", 0.5, 0.0, 0.1107], ["Ga", 0.6667, 0.3333, 0.1107], ["Ga", 0.8333, 0.6667, 0.1107], ["Ga", 0.8333, 0.1667, 0.1107], ["N", 0.1667, 0.6667, 0.1244], ["N", 0.3333, 1.0, 0.1244], ["N", 0.1667, 0.1667, 0.1244], ["N", 0.3333, 0.5, 0.1244], ["N", 0.5, 0.8333, 0.1244], ["N", 0.5, 0.3333, 0.1244], ["N", 0.6667, 0.6667, 0.1244], ["N", 0.8333, 1.0, 0.1244], ["N", 0.6667, 0.1667, 0.1244], ["N", 0.8333, 0.5, 0.1244], ["N", 0.0, 0.8333, 0.1244], ["N", 1.0, 0.3333, 0.1244], ["Ga", 0.1667, 0.6667, 0.1661], ["Ga", 0.3333, 1.0, 0.1661], ["Ga", 0.1667, 0.1667, 0.1661], ["Ga", 0.3333, 0.5, 0.1661], ["Ga", 0.5, 0.8333, 0.1661], ["Ga", 0.5, 0.3333, 0.1661], ["Ga", 0.6667, 0.6667, 0.1661], ["Ga", 0.8333, 1.0, 0.1661], ["Ga", 0.6667, 0.1667, 0.1661], ["Ga", 0.8333, 0.5, 0.1661], ["Ga", 0.0, 0.8333, 0.1661], ["Ga", 1.0, 0.3333, 0.1661], ["N", 0.0, 0.5, 0.1797], ["N", 0.1667, 0.8333, 0.1797], ["N", 0.0, 0.0, 0.1797], ["N", 0.1667, 0.3333, 0.1797], ["N", 0.3333, 0.6667, 0.1797], ["N", 0.3333, 0.1667, 0.1797], ["N", 0.5, 0.5, 0.1797], ["N", 0.6667, 0.8333, 0.1797], ["N", 0.5, 0.0, 0.1797], ["N", 0.6667, 0.3333, 0.1797], ["N", 0.8333, 0.6667, 0.1797], ["N", 0.8333, 0.1667, 0.1797], ["Ga", 0.0, 0.5, 0.2214], ["Ga", 0.1667, 0.8333, 0.2214], ["Ga", 0.0, 0.0, 0.2214], ["Ga", 0.1667, 0.3333, 0.2214], ["Ga", 0.3333, 0.6667, 0.2214], ["Ga", 0.3333, 0.1667, 0.2214], ["Ga", 0.5, 0.5, 0.2214], ["Ga", 0.6667, 0.8333, 0.2214], ["Ga", 0.5, 0.0, 0.2214], ["Ga", 0.6667, 0.3333, 0.2214], ["Ga", 0.8333, 0.6667, 0.2214], ["Ga", 0.8333, 0.1667, 0.2214], ["N", 0.1667, 0.6667, 0.2351], ["N", 0.3333, 1.0, 0.2351], ["N", 0.1667, 0.1667, 0.2351], ["N", 0.3333, 0.5, 0.2351], ["N", 0.5, 0.8333, 0.2351], ["N", 0.5, 0.3333, 0.2351], ["N", 0.6667, 0.6667, 0.2351], ["N", 0.8333, 1.0, 0.2351], ["N", 0.6667, 0.1667, 0.2351], ["N", 0.8333, 0.5, 0.2351], ["N", 0.0, 0.8333, 0.2351], ["N", 1.0, 0.3333, 0.2351], ["H", 0.3333, 1.0, 0.2568], ["H", 0.1667, 0.1667, 0.2568], ["H", 0.3333, 0.5, 0.2568], ["H", 0.5, 0.8333, 0.2568], ["H", 0.6667, 0.6667, 0.2568], ["H", 0.6667, 0.1667, 0.2568], ["H", 0.8333, 0.5, 0.2568], ["H", 0.0, 0.8333, 0.2568], ["H", 1.0, 0.3333, 0.2568], ["Sn", 0.0543, 0.2152, 0.7376], ["O", 0.1966, 0.4257, 0.7361], ["O", 0.3963, 0.6441, 0.7564], ["O", 0.2585, 0.8938, 0.7937], ["Sn", 0.1707, 0.984, 0.6609], ["O", 0.5794, 0.9263, 0.7436], ["O", 0.4834, 0.1701, 0.9073], ["O", 0.8569, 0.1686, 0.9602], ["O", 0.0029, 0.6655, 0.917], ["O", 0.999, 0.9947, 0.9599], ["O", 0.1856, 0.5077, 0.9173], ["Sn", 0.3949, 0.2452, 0.7169], ["O", 0.9073, 0.0052, 0.7387], ["O", 0.0035, 0.1633, 0.9164], ["Sn", 0.5098, 0.329, 0.884], ["O", 0.1782, 0.9278, 0.8563], ["Sn", 0.8469, 0.5236, 0.6611], ["O", 0.3013, 0.1486, 0.6349], ["Sn", 0.4064, 0.9167, 0.7208], ["O", 0.8755, 0.369, 0.9114], ["O", 0.1779, 0.831, 0.6377], ["O", 0.5576, 0.6729, 0.7117], ["O", 0.9634, 0.7398, 0.802], ["Sn", 0.3516, 0.5689, 0.7102], ["O", 0.51, 0.2295, 0.6831], ["Sn", 0.1771, 0.673, 0.9354], ["O", 0.969, 0.1924, 0.6967], ["O", 0.6908, 0.7061, 0.7636], ["O", 0.9365, 0.9228, 0.8439], ["O", 0.3145, 0.1536, 0.9612], ["Sn", 0.6969, 0.6681, 0.8885], ["O", 0.5267, 0.0583, 0.6369], ["Sn", 0.9226, 0.0606, 0.8195], ["O", 0.2543, 0.9037, 0.6916], ["O", 0.166, 0.8273, 0.9603], ["Sn", 0.5783, 0.7956, 0.7747], ["O", 0.1649, 0.33, 0.9601], ["O", 0.0275, 0.6339, 0.6856], ["O", 0.0546, 0.2967, 0.7796], ["Sn", 0.251, 0.48, 0.7777], ["O", 0.8608, 0.6751, 0.6356], ["O", 0.6898, 0.357, 0.6374], ["O", 0.5646, 0.3969, 0.7359], ["Sn", 0.2738, 0.2727, 0.8304], ["O", 0.3255, 0.2251, 0.8656], ["O", 0.8564, 0.2155, 0.7425], ["Sn", 0.3064, 0.8603, 0.8653], ["O", 0.5109, 0.023, 0.8536], ["O", 0.9642, 0.5233, 0.7647], ["O", 0.4693, 0.466, 0.6365], ["Sn", 0.9952, 0.3287, 0.6648], ["O", 0.4185, 0.7641, 0.8676], ["Sn", 0.8175, 0.4851, 0.9341], ["O", 0.3241, 0.6539, 0.9594], ["O", 0.6907, 0.2057, 0.793], ["Sn", 0.1771, 0.1756, 0.9351], ["O", 0.0069, 0.502, 0.6384], ["Sn", 0.1154, 0.708, 0.7798], ["Ta", 0.8212, 0.8134, 0.6628], ["Sn", 0.6705, 0.5932, 0.7246], ["O", 0.6509, 0.3363, 0.856], ["O", 0.6933, 0.0057, 0.906], ["O", 0.7692, 0.904, 0.6887], ["O", 0.8531, 0.6631, 0.9602], ["Sn", 0.8997, 0.8571, 0.7675], ["O", 0.3656, 0.749, 0.6957], ["Sn", 0.0621, 0.7787, 0.7156], ["O", 0.3402, 0.6893, 0.6362], ["O", 0.2304, 0.1527, 0.6864], ["O", 0.3892, 0.077, 0.7394], ["O", 0.8575, 0.6718, 0.8661], ["Sn", 0.6223, 0.9334, 0.8688], ["O", 0.8218, 0.3468, 0.6815], ["Sn", 0.095, 0.4928, 0.8405], ["O", 0.6857, 0.3502, 0.961], ["Ta", 0.9963, 0.795, 0.8423], ["O", 0.67, 0.4915, 0.9085], ["O", 0.2535, 0.4837, 0.856], ["O", 0.9911, 0.9652, 0.639], ["O", 0.0896, 0.9002, 0.7503], ["O", 0.0486, 0.0251, 0.7913], ["O", 0.001, 0.869, 0.6858], ["Sn", 0.7622, 0.0381, 0.7167], ["O", 0.1784, 0.4959, 0.6807], ["Sn", 0.6855, 0.2096, 0.8349], ["O", 0.4734, 0.9891, 0.9605], ["O", 0.3775, 0.4073, 0.6956], ["Sn", 0.4526, 0.6215, 0.8439], ["O", 0.8255, 0.1887, 0.6407], ["O", 0.5199, 0.6465, 0.9104], ["O", 0.7504, 0.6195, 0.683], ["Sn", 0.315, 0.3179, 0.6571], ["O", 0.6582, 0.7787, 0.8586], ["O", 0.2079, 0.7519, 0.7395], ["Ta", 0.6336, 0.1895, 0.6643], ["O", 0.7793, 0.9334, 0.791], ["O", 0.7017, 0.8097, 0.635], ["Sn", 0.2097, 0.6866, 0.6638], ["Sn", 0.9978, 0.8296, 0.9364], ["O", 0.4907, 0.7547, 0.812], ["O", 0.3652, 0.4582, 0.8084], ["Sn", 0.3625, 0.0291, 0.9345], ["Sn", 0.0012, 0.3332, 0.935], ["O", 0.0791, 0.2353, 0.8344], ["O", 0.3494, 0.1937, 0.8031], ["O", 0.3324, 0.3509, 0.9162], ["O", 0.9077, 0.3701, 0.8246], ["O", 0.3002, 0.8468, 0.9094], ["O", 0.843, 0.8357, 0.9131], ["O", 0.2328, 0.2006, 0.746], ["O", 0.1413, 0.3068, 0.6385], ["O", 0.1795, 0.5831, 0.8015], ["O", 0.8738, 0.6934, 0.7361], ["O", 0.1194, 0.6792, 0.8507], ["Sn", 0.881, 0.3306, 0.778], ["Sn", 0.2452, 0.0522, 0.7745], ["O", 0.6849, 0.8508, 0.9612], ["O", 0.7722, 0.0834, 0.8424], ["O", 0.0131, 0.5019, 0.9607], ["O", 0.6096, 0.0572, 0.696], ["Ta", 0.3763, 0.527, 0.9334], ["Sn", 0.8138, 0.992, 0.935], ["O", 0.474, 0.5125, 0.9634], ["O", 0.5349, 0.5127, 0.8628], ["O", 0.1676, 0.0014, 0.918]]}, "definitions": "The barrier for holes is the channel's valence edge less the insulator's, and that for electrons is the insulator's conduction edge less the channel's. By our own rule, the glass's valence edge passes over one filled level for every 20 anions, which in oxides usually puts it 0.2 to 0.7 eV under the highest, and with nitrogen can put it further. Its conduction edge passes over up to as many empty levels that are spread over fewer than ten atoms.", "run_times": ["r²SCAN and HSE06 on the channel's crystal (4 atoms): 11 s on 16 vCPUs (Intel Xeon).", "melt, quench and vibrations of the glass with PET-MAD, 6 runs (110 atoms): 2,074 to 2,955 s each on 4 vCPUs (AMD EPYC).", "r²SCAN relaxation of the glass in the DFT code, 6 runs (110 atoms): 148 to 590 s each on 16 vCPUs (AMD EPYC, Intel Xeon).", "levels of the glass in the DFT code, once with HSE06 and twice with dielectric-dependent PBE0, 6 runs (110 atoms): 333 to 994 s each on 16 vCPUs (AMD EPYC, Intel Xeon).", "melt and quench of the insulator on the channel with PET-MAD, 10 runs (293 atoms): 1,100 to 2,008 s each on 16 vCPUs (AMD EPYC).", "r²SCAN relaxation of the stack in the DFT code, 10 runs (383 atoms): 364 to 885 s each on 16 vCPUs (AMD EPYC, Intel Xeon)."]}